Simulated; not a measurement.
{"series": "Core levels of the products of the adsorption of SiHMe3 on the metals, nitrides and oxides that meet in selective deposition", "what_changes": "the surface", "about": "These values are gathered from the members' own records, and the series may have further members that aren't given here. A pair of members is compared in the methods that have both. The methods disagree on it if two put it in opposite orders, each by more than any stated margin, and it's otherwise too close to tell if one is within that margin. Signs are counted likewise. A percentage is null where the mean size is within the margin. Agreement between methods doesn't show that they're right.", "quantities": [{"quantity": "Si 2p3/2 binding energy from the Fermi level, in eV", "methods_and_checks": ["Plane-wave PAW DFT in VASP 6.6.1, as the difference of total energies with and without a core hole, corrected on a surface for the hole's periodic images. Each functional takes the same structure, which r²SCAN+rVV10 in our DFT code relaxed, mostly from a learned potential's proposal. Each element's binding energies are tied to one measured line, so the functionals' agreement on their size shows little, and it's their changes between members that test them. The runs have a frozen core, and on our test molecules r²SCAN's 2p shifts of Al, Si, P and S were on average 6 to 7% larger than all-electron PySCF's, by up to 0.6 eV, and some metals' were off by as large a share or more. A small shift whose initial- and final-state parts nearly cancel can be off by a larger one. A member with unlike atoms of an element gives the sort that its note names. Unless the quantity names an element, that atom can be of another element from one member to the next, as the one that binds comes first. Outside metals each face has its own zero, its vacuum level, so a change of binding energy between faces includes that of their potentials, and spectra wouldn't show it as it stands. Members can differ in their site and coverage, and their own records have the known errors."], "members": [{"member": "bare Co(0001)", "note": "2p3/2 of Si in C3H9Si, bonded to 3 C, and to 3 Co of the surface; its sort is unchecked against measurements", "r²SCAN": 99.37, "RPBE": 99.46, "PBEsol": 99.48}, {"member": "bare Ru(0001)", "note": "2p3/2 of Si in C3H9Si, bonded to 3 C, and to 3 Ru of the surface; its sort is unchecked against measurements", "r²SCAN": 99.63, "RPBE": 99.67, "PBEsol": 99.7}, {"member": "Ru(0001), with a quarter layer of O in hcp hollows (2×2)", "note": "2p3/2 of Si in C3H9Si, bonded to 3 C, and to O of the surface; its sort is unchecked against measurements", "r²SCAN": 100.84, "RPBE": 100.85, "PBEsol": 100.75}, {"member": "Mo(110), with half a layer of O in threefold hollows (2×1)", "note": "2p3/2 of Si in C3H9Si, bonded to 3 C, and to O of the surface; its sort is unchecked against measurements", "r²SCAN": 100.92, "RPBE": 100.94, "PBEsol": 100.86}, {"member": "bare W(110)", "note": "2p3/2 of Si in C3H9Si, bonded to 3 C, and to 3 W of the surface; its sort is unchecked against measurements", "r²SCAN": 99.85, "RPBE": 99.9, "PBEsol": 99.94}], "agreement": {"margin": 0.1, "all methods": {"on_each_member's_sign": {"agree": 5, "disagree": 0}, "on_each_pair's_order": {"agree": 9, "disagree": 0, "too_close_to_tell": 1}}, "RPBE against r²SCAN": {"on_each_member's_sign": {"agree": 5, "disagree": 0}, "on_each_pair's_order": {"agree": 9, "disagree": 0, "too_close_to_tell": 1}, "mean_difference": 0.042, "mean_absolute_difference_as_percent_of_the_mean_size": 0.0, "mean_absolute_difference_in_changes_between_members_as_percent_of_their_mean_size": 4.4}, "PBEsol against r²SCAN": {"on_each_member's_sign": {"agree": 5, "disagree": 0}, "on_each_pair's_order": {"agree": 9, "disagree": 0, "too_close_to_tell": 1}, "mean_difference": 0.024, "mean_absolute_difference_as_percent_of_the_mean_size": 0.1, "mean_absolute_difference_in_changes_between_members_as_percent_of_their_mean_size": 12.8}}}, {"quantity": "shift from free SiHMe3's Si bonded to H and 3 C, in eV", "methods_and_checks": ["Plane-wave PAW DFT in VASP 6.6.1, as the difference of total energies with and without a core hole, corrected on a surface for the hole's periodic images. Each functional takes the same structure, which r²SCAN+rVV10 in our DFT code relaxed, mostly from a learned potential's proposal. Each element's binding energies are tied to one measured line, so the functionals' agreement on their size shows little, and it's their changes between members that test them. The runs have a frozen core, and on our test molecules r²SCAN's 2p shifts of Al, Si, P and S were on average 6 to 7% larger than all-electron PySCF's, by up to 0.6 eV, and some metals' were off by as large a share or more. A small shift whose initial- and final-state parts nearly cancel can be off by a larger one. A member with unlike atoms of an element gives the sort that its note names. Unless the quantity names an element, that atom can be of another element from one member to the next, as the one that binds comes first. Outside metals each face has its own zero, its vacuum level, so a change of binding energy between faces includes that of their potentials, and spectra wouldn't show it as it stands. Members can differ in their site and coverage, and their own records have the known errors."], "members": [{"member": "bare Co(0001)", "note": "2p3/2 of Si in C3H9Si, bonded to 3 C, and to 3 Co of the surface; counted from free SiHMe3's Si bonded to H and 3 C; its sort is unchecked against measurements", "r²SCAN": -1.58, "RPBE": -1.68, "PBEsol": -1.41}, {"member": "bare Ru(0001)", "note": "2p3/2 of Si in C3H9Si, bonded to 3 C, and to 3 Ru of the surface; counted from free SiHMe3's Si bonded to H and 3 C; its sort is unchecked against measurements", "r²SCAN": -1.29, "RPBE": -1.38, "PBEsol": -1.12}, {"member": "Ru(0001), with a quarter layer of O in hcp hollows (2×2)", "note": "2p3/2 of Si in C3H9Si, bonded to 3 C, and to O of the surface; counted from free SiHMe3's Si bonded to H and 3 C; its sort is unchecked against measurements", "r²SCAN": 0.08, "RPBE": -0.05, "PBEsol": 0.06}, {"member": "Mo(110), with half a layer of O in threefold hollows (2×1)", "note": "2p3/2 of Si in C3H9Si, bonded to 3 C, and to O of the surface; counted from free SiHMe3's Si bonded to H and 3 C; its sort is unchecked against measurements", "r²SCAN": 0.05, "RPBE": -0.07, "PBEsol": 0.03}, {"member": "bare W(110)", "note": "2p3/2 of Si in C3H9Si, bonded to 3 C, and to 3 W of the surface; counted from free SiHMe3's Si bonded to H and 3 C; its sort is unchecked against measurements", "r²SCAN": -1.2, "RPBE": -1.34, "PBEsol": -1.14}], "agreement": {"margin": 0.1, "all methods": {"on_each_member's_sign": {"agree": 3, "disagree": 0, "too_close_to_tell": 2}, "on_each_pair's_order": {"agree": 8, "disagree": 0, "too_close_to_tell": 2}}, "RPBE against r²SCAN": {"on_each_member's_sign": {"agree": 3, "disagree": 0, "too_close_to_tell": 2}, "on_each_pair's_order": {"agree": 8, "disagree": 0, "too_close_to_tell": 2}, "mean_difference": -0.116, "mean_absolute_difference_as_percent_of_the_mean_size": 13.8, "mean_absolute_difference_in_changes_between_members_as_percent_of_their_mean_size": 2.8}, "PBEsol against r²SCAN": {"on_each_member's_sign": {"agree": 3, "disagree": 0, "too_close_to_tell": 2}, "on_each_pair's_order": {"agree": 8, "disagree": 0, "too_close_to_tell": 2}, "mean_difference": 0.072, "mean_absolute_difference_as_percent_of_the_mean_size": 10.5, "mean_absolute_difference_in_changes_between_members_as_percent_of_their_mean_size": 12.2}}}, {"quantity": "C 1s binding energy from the Fermi level, in eV", "methods_and_checks": ["Plane-wave PAW DFT in VASP 6.6.1, as the difference of total energies with and without a core hole, corrected on a surface for the hole's periodic images. Each functional takes the same structure, which r²SCAN+rVV10 in our DFT code relaxed, mostly from a learned potential's proposal. Each element's binding energies are tied to one measured line, so the functionals' agreement on their size shows little, and it's their changes between members that test them. The runs have a frozen core, and on our test molecules r²SCAN's 2p shifts of Al, Si, P and S were on average 6 to 7% larger than all-electron PySCF's, by up to 0.6 eV, and some metals' were off by as large a share or more. A small shift whose initial- and final-state parts nearly cancel can be off by a larger one. A member with unlike atoms of an element gives the sort that its note names. Unless the quantity names an element, that atom can be of another element from one member to the next, as the one that binds comes first. Outside metals each face has its own zero, its vacuum level, so a change of binding energy between faces includes that of their potentials, and spectra wouldn't show it as it stands. Members can differ in their site and coverage, and their own records have the known errors."], "members": [{"member": "bare Co(0001)", "note": "1s of C in C3H9Si, bonded to 3 H and Si; its sort is unchecked against measurements", "r²SCAN": 283.4, "RPBE": 283.47, "PBEsol": 283.41}, {"member": "bare Ru(0001)", "note": "1s of C in C3H9Si, bonded to 3 H and Si, and to Ru of the surface; its sort is unchecked against measurements", "r²SCAN": 283.62, "RPBE": 283.65, "PBEsol": 283.66}, {"member": "Ru(0001), with a quarter layer of O in hcp hollows (2×2)", "note": "1s of C in C3H9Si, bonded to 3 H and Si; its own record has a doubt; its sort is unchecked against measurements. With a hole in every cell the work function is under 2 eV, so the species probably draws too many electrons.", "r²SCAN": 284.15, "RPBE": 284.23, "PBEsol": 284.1}, {"member": "Mo(110), with half a layer of O in threefold hollows (2×1)", "note": "1s of C in C3H9Si, bonded to 3 H and Si; its sort is unchecked against measurements", "r²SCAN": 284.1, "RPBE": 284.21, "PBEsol": 284.11}, {"member": "bare W(110)", "note": "1s of C in C3H9Si, bonded to 3 H and Si, and to W of the surface; its sort is unchecked against measurements", "r²SCAN": 283.86, "RPBE": 283.92, "PBEsol": 283.94}], "agreement": {"margin": 0.1, "all methods": {"on_each_member's_sign": {"agree": 5, "disagree": 0}, "on_each_pair's_order": {"agree": 9, "disagree": 0, "too_close_to_tell": 1}}, "RPBE against r²SCAN": {"on_each_member's_sign": {"agree": 5, "disagree": 0}, "on_each_pair's_order": {"agree": 9, "disagree": 0, "too_close_to_tell": 1}, "mean_difference": 0.07, "mean_absolute_difference_as_percent_of_the_mean_size": 0.0, "mean_absolute_difference_in_changes_between_members_as_percent_of_their_mean_size": 9.1}, "PBEsol against r²SCAN": {"on_each_member's_sign": {"agree": 5, "disagree": 0}, "on_each_pair's_order": {"agree": 9, "disagree": 0, "too_close_to_tell": 1}, "mean_difference": 0.018, "mean_absolute_difference_as_percent_of_the_mean_size": 0.0, "mean_absolute_difference_in_changes_between_members_as_percent_of_their_mean_size": 14.6}}}, {"quantity": "shift from free SiHMe3's C bonded to 3 H and Si, in eV", "methods_and_checks": ["Plane-wave PAW DFT in VASP 6.6.1, as the difference of total energies with and without a core hole, corrected on a surface for the hole's periodic images. Each functional takes the same structure, which r²SCAN+rVV10 in our DFT code relaxed, mostly from a learned potential's proposal. Each element's binding energies are tied to one measured line, so the functionals' agreement on their size shows little, and it's their changes between members that test them. The runs have a frozen core, and on our test molecules r²SCAN's 2p shifts of Al, Si, P and S were on average 6 to 7% larger than all-electron PySCF's, by up to 0.6 eV, and some metals' were off by as large a share or more. A small shift whose initial- and final-state parts nearly cancel can be off by a larger one. A member with unlike atoms of an element gives the sort that its note names. Unless the quantity names an element, that atom can be of another element from one member to the next, as the one that binds comes first. Outside metals each face has its own zero, its vacuum level, so a change of binding energy between faces includes that of their potentials, and spectra wouldn't show it as it stands. Members can differ in their site and coverage, and their own records have the known errors."], "members": [{"member": "bare Co(0001)", "note": "1s of C in C3H9Si, bonded to 3 H and Si; counted from free SiHMe3's C bonded to 3 H and Si; its sort is unchecked against measurements", "r²SCAN": -1.51, "RPBE": -1.66, "PBEsol": -1.47}, {"member": "bare Ru(0001)", "note": "1s of C in C3H9Si, bonded to 3 H and Si, and to Ru of the surface; counted from free SiHMe3's C bonded to 3 H and Si; its sort is unchecked against measurements", "r²SCAN": -1.26, "RPBE": -1.39, "PBEsol": -1.16}, {"member": "Ru(0001), with a quarter layer of O in hcp hollows (2×2)", "note": "1s of C in C3H9Si, bonded to 3 H and Si; counted from free SiHMe3's C bonded to 3 H and Si; its own record has a doubt; its sort is unchecked against measurements. With a hole in every cell the work function is under 2 eV, so the species probably draws too many electrons.", "r²SCAN": -0.56, "RPBE": -0.65, "PBEsol": -0.58}, {"member": "Mo(110), with half a layer of O in threefold hollows (2×1)", "note": "1s of C in C3H9Si, bonded to 3 H and Si; counted from free SiHMe3's C bonded to 3 H and Si; its sort is unchecked against measurements", "r²SCAN": -0.73, "RPBE": -0.79, "PBEsol": -0.72}, {"member": "bare W(110)", "note": "1s of C in C3H9Si, bonded to 3 H and Si, and to W of the surface; counted from free SiHMe3's C bonded to 3 H and Si; its sort is unchecked against measurements", "r²SCAN": -1.15, "RPBE": -1.31, "PBEsol": -1.13}], "agreement": {"margin": 0.1, "all methods": {"on_each_member's_sign": {"agree": 5, "disagree": 0}, "on_each_pair's_order": {"agree": 9, "disagree": 0, "too_close_to_tell": 1}}, "RPBE against r²SCAN": {"on_each_member's_sign": {"agree": 5, "disagree": 0}, "on_each_pair's_order": {"agree": 9, "disagree": 0, "too_close_to_tell": 1}, "mean_difference": -0.118, "mean_absolute_difference_as_percent_of_the_mean_size": 11.3, "mean_absolute_difference_in_changes_between_members_as_percent_of_their_mean_size": 10.7}, "PBEsol against r²SCAN": {"on_each_member's_sign": {"agree": 5, "disagree": 0}, "on_each_pair's_order": {"agree": 9, "disagree": 0, "too_close_to_tell": 1}, "mean_difference": 0.03, "mean_absolute_difference_as_percent_of_the_mean_size": 3.6, "mean_absolute_difference_in_changes_between_members_as_percent_of_their_mean_size": 11.1}}}, {"quantity": "shift from the substrate's own line, of a surface atom that the species has changed, in eV", "methods_and_checks": ["Plane-wave PAW DFT in VASP 6.6.1, as the difference of total energies with and without a core hole, corrected on a surface for the hole's periodic images. Each functional takes the same structure, which r²SCAN+rVV10 in our DFT code relaxed, mostly from a learned potential's proposal. Each element's binding energies are tied to one measured line, so the functionals' agreement on their size shows little, and it's their changes between members that test them. The runs have a frozen core, and on our test molecules r²SCAN's 2p shifts of Al, Si, P and S were on average 6 to 7% larger than all-electron PySCF's, by up to 0.6 eV, and some metals' were off by as large a share or more. A small shift whose initial- and final-state parts nearly cancel can be off by a larger one. A member with unlike atoms of an element gives the sort that its note names. Unless the quantity names an element, that atom can be of another element from one member to the next, as the one that binds comes first. Outside metals each face has its own zero, its vacuum level, so a change of binding energy between faces includes that of their potentials, and spectra wouldn't show it as it stands. Members can differ in their site and coverage, and their own records have the known errors."], "members": [{"member": "bare Co(0001)", "note": "2p3/2 of surface Co bonded to 9 Co, and to Si of the species; its own record has a doubt; its sort is unchecked against measurements", "r²SCAN": -0.12, "RPBE": -0.17, "PBEsol": -0.19}, {"member": "bare Ru(0001)", "note": "3d5/2 of surface Ru bonded to H and 9 Ru, and to Si of the species; its sort is unchecked against measurements", "r²SCAN": -0.4, "RPBE": -0.38, "PBEsol": -0.39}, {"member": "Ru(0001), with a quarter layer of O in hcp hollows (2×2)", "note": "3d5/2 of surface Ru bonded to H, O and 9 Ru; its sort is unchecked against measurements", "r²SCAN": 0.07, "RPBE": 0.06, "PBEsol": 0.06}, {"member": "Mo(110), with half a layer of O in threefold hollows (2×1)", "note": "3d5/2 of surface Mo bonded to H, O and 10 Mo; its sort is unchecked against measurements", "r²SCAN": -0.05, "RPBE": -0.08, "PBEsol": -0.08}, {"member": "bare W(110)", "note": "4f7/2 of surface W bonded to H and 10 W, and to C and Si of the species; its sort is unchecked against measurements", "r²SCAN": -0.06, "RPBE": -0.05, "PBEsol": -0.05}], "agreement": {"margin": 0.1, "all methods": {"on_each_member's_sign": {"agree": 2, "disagree": 0, "too_close_to_tell": 3}, "on_each_pair's_order": {"agree": 7, "disagree": 0, "too_close_to_tell": 3}}, "RPBE against r²SCAN": {"on_each_member's_sign": {"agree": 2, "disagree": 0, "too_close_to_tell": 3}, "on_each_pair's_order": {"agree": 7, "disagree": 0, "too_close_to_tell": 3}, "mean_difference": -0.012, "mean_absolute_difference_as_percent_of_the_mean_size": 17.1, "mean_absolute_difference_in_changes_between_members_as_percent_of_their_mean_size": 17.8}, "PBEsol against r²SCAN": {"on_each_member's_sign": {"agree": 2, "disagree": 0, "too_close_to_tell": 3}, "on_each_pair's_order": {"agree": 7, "disagree": 0, "too_close_to_tell": 3}, "mean_difference": -0.018, "mean_absolute_difference_as_percent_of_the_mean_size": 18.6, "mean_absolute_difference_in_changes_between_members_as_percent_of_their_mean_size": 19.8}}}]}